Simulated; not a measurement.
{"formula": "Rb2NaPu3O12", "space_group": "R-3m", "property": "band gap", "method": {"name": "HSE06, without phonons or spin–orbit coupling", "program": "dft", "known_error": "We have no test on such magnets, and in our tests on four magnetic dioxides of actinides HSE06 missed the measured gap by 0.3 eV on average."}, "notes": ["The least direct gap is taken within one spin.", "HSE06's band edges were sought on its k-mesh, at points where the ground state's bands lie at or near their edges, and where its own levels pointed to a narrower gap. So a place that symmetry doesn't fix is usually taken from those bands, and is only rough.", "Spin–orbit coupling, which is left out, splits a partly filled f shell, and may change this gap markedly.", "Coordinates of k are in the reciprocal axes of the conventional cell.", "The remaining notes are on the crystal's structure and ground state.", "A partly filled 5f shell has several states in r²SCAN, and a calculation can end in one that is up to 0.1 eV per atom above the lowest, with another gap and another ranking of the magnetic orders.", "r²SCAN puts the filled 5f levels of plutonium too high and the empty ones too low, so the real gap may be much wider than r²SCAN's, as it was by 1.5 to 2 eV in our tests of three dioxides.", "r²SCAN can choose the wrong magnetic order, or give one to a crystal that really has none."], "caution": "The crystal's structure or ground state is in some doubt; see the notes after the results.", "values": {"band_gap_eV": 2.48, "gap_type": "between opposite spins", "valence_top_at": "zone-boundary point k = (0, 0, 1.5)", "conduction_bottom_at": "Γ", "least_direct_gap_eV": 2.56, "least_direct_gap_at": "near k = (0, 0, 1)", "band_gap_with_spin_orbit_eV": null}, "structure": {"cell": {"a": 7.973, "c": 17.288}, "sites": [["Rb", "6c", 0, 0, 0.3823], ["Na", "3a", 0, 0, 0], ["Pu", "9d", 0.5, 0, 0.5], ["O", "18h", 0.1281, 0.8719, 0.1765], ["O", "18h", 0.1529, 0.8471, 0.9369]], "relaxed_in": "r²SCAN", "starting_structure": "a calculated one from the Alexandria database"}, "ground_state": {"method": "r²SCAN", "program": "dft", "energy_above_hull_meV_per_atom": 58, "band_gap_eV": 1.16, "band_gap_with_spin_orbit_eV": 0.91, "magnetic_order": "ferrimagnetic", "kind_of_order_is_decided_in_this_method": false}, "notes_on_the_results": {"notes": ["The valence top is in the minority spin, and the conduction bottom in the other.", "HSE06 with spin–orbit coupling isn't set up here for magnets. The change that the coupling makes in r²SCAN would leave a gap of 2.23 eV, but what it does to this partly filled shell there needn't hold in HSE06.", "The remaining notes are on the crystal's structure and ground state.", "The ground state's moments on plutonium are the spins alone, without the orbital moments that spin–orbit coupling brings. The real moments on plutonium, and their order, may be quite different, or they may vanish.", "The magnetic order is undecided, since the lowest states are too close to rank with confidence."]}, "run_times": {"this_property": ["HSE06 single point with band energies, 2 runs (18 atoms, 3×3×3 k-mesh, bands at 5 k-points, spin-polarised): 5.4 to 5.5 min each on 16 vCPUs (Intel Xeon).", "PBEsol+U single point, 2 runs (18 atoms, 2×2×2 k-mesh, spin-polarised): 24 to 37 s each on 4 vCPUs (Intel Xeon).", "PBEsol+U search for the lowest filling of the orbitals (18 atoms, 2×2×2 k-mesh, spin-polarised, light settings): 22 s on 4 vCPUs (Intel Xeon).", "Together these used 3.0 vCPU-hours."]}}